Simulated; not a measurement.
{"formula": "C4H10N8NiS2", "space_group": "C2/c", "property": "effective masses", "method": {"name": "r²SCAN+rVV10 without spin–orbit coupling or phonons, as the bare bands' conductivity masses, averaged over each edge's carriers at 300 K", "program": "The DFT code and BoltzTraP2 26.3.1"}, "notes": ["A carrier's mass is the harmonic mean over directions.", "The distance to the next band is the least at one k-point, among the states within 0.1 eV of the edge.", "A density-of-states mass gives the effective density of states at 300 K, and can lie under the conductivity mass where a band isn't parabolic.", "Values are capped at 50 mₑ. A heavier mass is only rough, and the interpolation's noise can make it far too light.", "Coordinates of k are in the reciprocal axes of the conventional cell.", "The remaining notes are on the crystal's structure and ground state.", "In a crystal of molecules, the gap in r²SCAN+rVV10 was typically 35 to 45% narrower than by G₀W₀ in our tests."], "caution": "Some of these results are doubtful; see the notes after them.", "structure": {"cell": {"a": 14.638, "b": 7.884, "c": 8.935, "beta": 113}, "sites": [["Ni", "4e", 0, 0.1008, 0.25], ["C", "8f", 0.1114, 0.2575, 0.0862], ["C", "8f", 0.1384, 0.047, 0.6351], ["N", "8f", 0.0522, 0.2686, 0.1632], ["N", "8f", 0.07, 0.0658, 0.693], ["N", "8f", 0.1602, 0.1081, 0.0892], ["N", "8f", 0.1901, 0.1769, 0.6085], ["H", "8f", 0.0172, 0.3833, 0.1439], ["H", "8f", 0.0661, 0.1876, 0.7283], ["H", "8f", 0.1771, 0.2966, 0.6361], ["H", "8f", 0.2118, 0.111, 0.0381], ["H", "8f", 0.2569, 0.1539, 0.6044], ["S", "8f", 0.1317, 0.4215, 0.9752]], "relaxed_in": "r²SCAN+rVV10", "starting_structure": "a measured one from the Crystallography Open Database"}, "values": {"electron_mass_mₑ": 5.9, "electron_masses_by_direction_mₑ": {"at 5° from [10−1]": 2.4, "along b": 18, "at 24° from [101]": 28}, "electron_density_of_states_mass_mₑ": 8.9, "effective_density_of_conduction_states_at_300_K_per_cm3": 6.7e+20, "conduction_bottom_at": "near k = (1, 0.29, 0)", "distance_to_the_next_conduction_band_eV": 0.0, "hole_mass_mₑ": 19, "hole_masses_by_direction_mₑ": {"at 6° from c": 11, "along b": 17, "at 6° from the normal to the bc plane": "over 50"}, "hole_density_of_states_mass_mₑ": 14, "effective_density_of_valence_states_at_300_K_per_cm3": 1.3e+21, "valence_top_at": "zone-boundary point k = (1, 0, 0)", "distance_to_the_next_valence_band_eV": 0.0}, "ground_state": {"method": "r²SCAN+rVV10", "program": "dft", "energy_above_hull_meV_per_atom": 55, "magnetic_order": "none"}, "notes_on_the_results": {"notes": ["Holes, whose edge lies at the zone-boundary point k = (1, 0, 0): 11.4 mₑ at 6° from c, 16.7 along b and 130 at 6° from the normal to the bc plane, with a harmonic mean of 19.2. Their density-of-states mass, with all bands and valleys, is 13.6 mₑ. At the edge's own wavevector, the next band lies 0.15 eV lower. Among the states within 0.1 eV of the edge, that vertical distance falls to zero.", "HSE06 puts the conduction bottom at zone-boundary point k = (1, 0, 0), so the electrons' masses may differ from these.", "The gap of these bands, 2.33 eV, is well under HSE06's with spin–orbit coupling, 4.28, so their edges may be other states than the real ones, or have other shapes."], "on_the_method": {"known_error": "We have no test on crystals of molecules or on bands as narrow as its electrons' and holes', whose masses depend strongly on the functional, and whose real carriers often hop as small polarons."}}, "run_times": {"this_property": ["r²SCAN+rVV10 single point with band energies, 5 runs (50 atoms, 3×3×3 k-mesh): from 15 s (bands at 37 k-points) to 61 s (bands at 270 k-points) on 16 vCPUs (Intel Xeon), summing to 4.0 min.", "BoltzTraP2, band interpolation and Boltzmann transport (50 atoms, 8 bands, 529 irreducible k-points): 5 s on 4 vCPUs (Intel Xeon).", "Together these used 64 vCPU-minutes."]}}